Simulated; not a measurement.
{"formula": "GaAlSe2", "space_group": "C2/c", "property": "Bader charges", "method": {"name": "r²SCAN+rVV10, with Bader's analysis of the density", "program": "our DFT code", "known_error": "In our tests on over 100 crystals, our DFT code's and VASP's mean charges of an element differed by 0.01 e in the median, and by about 0.3 e at most, in perchlorates, where our DFT code's match a calculation with all the electrons."}, "notes": ["A Bader charge is not an oxidation state: in a salt it's usually smaller, and in an alloy it also counts how the atoms share the space.", "Our own script averages the atoms' charges, and gives any maximum of the density on a bond between two like atoms of a non-metal or metalloid to those atoms.", "The remaining notes are on the crystal's structure and ground state.", "The gap in r²SCAN+rVV10 is typically 20 to 30% too narrow, by our tests."], "structure": {"cell": {"a": 10.681, "b": 10.693, "c": 14.948, "beta": 99.12}, "sites": [["Ga", "8f", 0.0751, 0.2289, 0.3883], ["Ga", "8f", 0.2343, 0.1078, 0.8805], ["Al", "8f", 0.1012, 0.1918, 0.6594], ["Al", "8f", 0.1445, 0.4405, 0.8428], ["Se", "4e", 0, 0.4284, 0.25], ["Se", "4e", 0, 0.9497, 0.25], ["Se", "8f", 0.0569, 0.3013, 0.9422], ["Se", "8f", 0.2222, 0.0828, 0.5617], ["Se", "8f", 0.2411, 0.1884, 0.246]], "relaxed_in": "r²SCAN+rVV10", "starting_structure": "a calculated one from the Alexandria database"}, "values": {"mean_charges_e": {"Ga": 0.58, "Al": 2.22, "Se": -1.4}, "mean_basin_volumes_Å3": {"Ga": 25.4, "Al": 6.2, "Se": 36.9}}, "ground_state": {"method": "r²SCAN+rVV10", "program": "our DFT code", "energy_above_hull_meV_per_atom": 147, "magnetic_order": "none"}, "notes_on_the_results": {"notes": ["The remaining notes are on the crystal's structure and ground state.", "Another structure of this formula, one built by analogy with a form of TlAlSe₂, in space group I4/mcm, lies 25 meV per atom below the crystal."]}, "run_times": {"this_property": ["Our DFT code, r²SCAN+rVV10 single point with Bader charges (32 atoms, 48 k-points): 47 s on 16 vCPUs (Intel Xeon)."]}}